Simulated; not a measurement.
{"formula": "Ca2CuAu3Ga4", "space_group": "P-4m2", "property": "orbital make-up of the electronic states", "method": {"name": "r²SCAN, with Löwdin's projections of the states", "program": "our DFT code", "known_error": "In our tests on 61 crystals, our DFT code and VASP agreed within 0.05 eV on a centre and 1 point on a share nine times in ten, but another choice of orbitals often changes a share by 10 to 60% of itself, and typically moves a centre by 0.1 eV, or by 0.3 for an early metal's d and 0.7 for a metal's p."}, "notes": ["Our DFT code projects the states on free atoms' orbitals, made orthogonal by Löwdin's method, and our own script averages over energy, so counts and shares are approximate.", "A shell's centre is the mean energy of the middle 80% of its filled states, over all its element's atoms, and its marks are the means around their 10% and 90% points. Its count includes its share of the bonds, so a formally empty shell has one too.", "Energies are from the Fermi level, and states are counted down to −12 eV, or −17 for Ga 4s and Ga 4p. A shell may have gaps between its marks, so its centre is a mean and needn't be a level. Weight in a distant band can pull a mark far out, and the centre too.", "Densities of states are of both spins, and are converged to about 5%, except beside narrow peaks and in dips. Those at the Fermi level are averaged over about 0.1 eV, so beside a steep edge they take in its tail.", "The rest of the states lies in shells that aren't named, such as most elements' outer s, or in no orbital, as between the atoms. Most metals' empty p shells aren't projected on, so their neighbours' counts and shares take in part of that weight.", "The empty d shell of Ca is projected on for the shares, and not for the counts.", "The d shell of Ca is wide enough to take in part of the neighbours' states, so its weight at the Fermi level can be too high.", "These states are calculated without spin–orbit coupling, which would split Au 5d."], "structure": {"cell": {"a": 4.267, "c": 10.756}, "sites": [["Ca", "2g", 0, 0.5, 0.2446], ["Cu", "1a", 0, 0, 0], ["Au", "1b", 0.5, 0.5, 0], ["Au", "2g", 0, 0.5, 0.6402], ["Ga", "1c", 0.5, 0.5, 0.5], ["Ga", "1d", 0, 0, 0.5], ["Ga", "2g", 0, 0.5, 0.8752]], "relaxed_in": "r²SCAN", "starting_structure": "a calculated one from the Alexandria database"}, "values": {"filled_shells": {"Cu 3d": {"electrons_per_atom": 9.7, "centre_eV": -3.1, "lower_mark_eV": -3.8, "upper_mark_eV": -2.4}, "Au 5d": {"electrons_per_atom": 9.6, "centre_eV": -5.34, "lower_mark_eV": -6.4, "upper_mark_eV": -4.0}, "Ga 4s": {"electrons_per_atom": 1.4, "centre_eV": -6.5, "lower_mark_eV": -9.3, "upper_mark_eV": -1.6}, "Ga 4p": {"electrons_per_atom": 2.6, "centre_eV": -3.1, "lower_mark_eV": -6.9, "upper_mark_eV": -0.4}}, "states_at_the_fermi_level_per_eV_per_atom": 0.4, "mean_states_per_eV_per_atom_in_ranges_from_the_fermi_level": {"−1.5 to 0 eV": 0.4, "−0.3 to 0 eV": 0.41, "0 to 0.3 eV": 0.4, "0 to 1.5 eV": 0.35}, "shares_at_the_fermi_level_percent": {"Ga 4p": 53, "Ca 3d": 20, "Au 5d": 8, "Ga 4s": 5, "Cu 3d": 3, "the rest": 11}, "states_at_the_fermi_level_per_eV_per_atom_of_its_element": {"Ca 3d": 0.41, "Cu 3d": 0.12, "Au 5d": 0.11, "Ga 4s": 0.051, "Ga 4p": 0.53}}, "ground_state": {"method": "r²SCAN", "program": "our DFT code", "energy_above_hull_meV_per_atom": 21, "magnetic_order": "none"}, "notes_on_the_results": {"notes": ["Within 1.5 eV of the Fermi level the density of states, per eV and atom and averaged over about 0.1 eV, is highest (0.47) at −0.45 eV. Within 1.5 eV of the Fermi level it is lowest (0.27) at +1.30 eV."]}, "run_times": {"this_property": ["Our DFT code, r²SCAN single point with density of states, 2 runs (10 atoms, 256 k-points, 1,536-point k-mesh for the density of states): 34 s each on 16 vCPUs (AMD EPYC).", "Of these, the runs added for the analysis of the shells (methods run: r²SCAN) used 9.1 vCPU-minutes.", "Of these, the runs added for the analysis of the Fermi level (methods run: r²SCAN) used 9.1 vCPU-minutes.", "A calculation may also rest on runs that weren't added for it."]}}